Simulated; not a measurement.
{"formula": "Sr5Ir6O18", "space_group": "Im-3", "property": "magnetic ground state among collinear orders", "method": {"name": "r²SCAN", "program": "dft", "known_error": "On oxides and halides that come out as metals without a U in our tests, it told rightly whether a magnet has a net moment or is an antiferromagnet in 25 of 44, and gave moments to 32 of 38 that have no magnetic order. Its competing phases and elements may have used any of our builds. Put on one zero, their energies agreed within 0.13 meV per atom in nine of ten, but about one magnetic run in fifty ended in another state."}, "notes": ["The values leave out spin–orbit coupling."], "caution": "Some of these results are doubtful; see the notes after them.", "values": {"magnetic_order": "none", "kind_of_order_is_decided_in_this_method": false, "net_moment_μB_per_formula_unit": 0.0}, "structure": {"cell": {"a": 9.296}, "sites": [["Sr", "2a", 0, 0, 0], ["Sr", "8c", 0.25, 0.25, 0.25], ["Ir", "12e", 0.1557, 0, 0.5], ["O", "12d", 0.3464, 0, 0], ["O", "24g", 0, 0.3359, 0.2896]], "relaxed_in": "r²SCAN", "starting_structure": "a calculated one from the Materials Project"}, "ground_state": {"method": "r²SCAN", "program": "dft", "energy_above_hull_meV_per_atom": 148}, "notes_on_the_results": {"notes": ["A second start reached a lower form with another magnetic state, so the kind of order isn't decided.", "Started from a learned potential's guess instead, DFT relaxes the crystal into another form, with space group C2/m and 13.58 Å³ per atom, which is 33 meV per atom lower, and which the energy above the hull doesn't count. That form is ferromagnetic, with moments of up to 0.63 μB within atomic spheres.", "Another structure of this formula, one from the Materials Project in space group Im-3 too, with much the same sites but 2% smaller in volume, lies 18 meV per atom below the crystal.", "No state is clearly lower than this one, of those found from ten collinear starts.", "Spin–orbit coupling takes the ground state's density of states at the Fermi level from 0.46 to 0.28 per eV per atom."]}}